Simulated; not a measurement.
{"formula": "BaGa2(P2O7)2", "space_group": "P-1", "property": "band gap", "method": {"name": "HSE06, without phonons or spin–orbit coupling, but for the values that name the coupling", "program": "dft"}, "notes": ["HSE06's band edges were sought on its k-mesh, at points where the ground state's bands lie at or near their edges, and where its own levels pointed to a narrower gap. So a place that symmetry doesn't fix is usually taken from those bands, and is only rough.", "Coordinates of k are in the reciprocal axes of the conventional cell."], "values": {"band_gap_eV": 6.95, "gap_type": "indirect", "valence_top_at": "near k = (−0.08, 0.36, 0.42)", "conduction_bottom_at": "Γ", "least_direct_gap_eV": 7.07, "least_direct_gap_at": "Γ", "band_gap_with_spin_orbit_eV": 6.95}, "structure": {"cell": {"a": 6.104, "b": 6.173, "c": 7.823, "alpha": 96.6, "beta": 101.47, "gamma": 105.29}, "sites": [["Ba", "1a", 0, 0, 0], ["Ga", "2i", 0.3752, 0.6915, 0.2285], ["P", "2i", 0.1827, 0.4641, 0.8071], ["P", "2i", 0.4813, 0.2451, 0.3361], ["O", "2i", 0.0678, 0.6828, 0.2672], ["O", "2i", 0.2157, 0.6416, 0.9695], ["O", "2i", 0.2574, 0.6038, 0.6573], ["O", "2i", 0.3134, 0.3637, 0.2401], ["O", "2i", 0.3338, 0.3047, 0.841], ["O", "2i", 0.4316, 0.0159, 0.2172], ["O", "2i", 0.4672, 0.232, 0.5233]], "relaxed_in": "r²SCAN", "starting_structure": "a guess, made by putting other elements into another crystal's structure, and relaxing or resizing it with learned potentials"}, "ground_state": {"method": "r²SCAN", "program": "dft", "energy_above_hull_meV_per_atom": 0, "band_gap_eV": 5.77, "magnetic_order": "none"}, "notes_on_the_results": {"notes": ["Spin–orbit coupling doesn't change the gap in r²SCAN on this structure, and so is taken not to change HSE06's."], "on_the_method": {"known_error": "In our tests on 19 crystals other than halides to which it gave over 6 eV, HSE06 missed the measured gap, mostly an edge of absorption, by 0.65 eV on average, and was usually too narrow."}}, "run_times": {"this_property": ["HSE06 single point with band energies (21 atoms, 18 k-points, bands at 7 k-points): 20 s on 16 vCPUs (AMD EPYC).", "r²SCAN+SOC single point with band energies (21 atoms, 45 k-points, with a search for the band edges over many further k-points): 26 s on 16 vCPUs (AMD EPYC).", "Together these used 12 vCPU-minutes.", "Of these, the runs added for a study of the band edges with spin–orbit coupling (methods run: r²SCAN+SOC) used 6.9 vCPU-minutes.", "A calculation may also rest on runs that weren't added for it."]}}